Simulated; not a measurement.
{"formula": "Nb3In", "space_group": "P4/mmm", "property": "plasma frequency and Fermi velocity", "method": {"name": "r²SCAN", "program": "The DFT code and BoltzTraP2 26.3.1", "known_error": "In our tests on 28 metals, its plasma frequencies missed the measured ones by 13% in the median and were mostly too high, most of all in the magnets Fe and FeSn, at 1.7 and 2.6 times the measured."}, "notes": ["BoltzTraP2 interpolated the bands from 1575 irreducible k-points. The sums over the Fermi surface are at 300 K, without spin–orbit coupling. The plasma frequency is Drude's, unscreened. All electrons are taken to have one mean free path λ, which isn't calculated. Correlations that make electrons heavier are left out."], "structure": {"cell": {"a": 3.435, "c": 6.39}, "sites": [["Nb", "1a", 0, 0, 0], ["Nb", "2h", 0.5, 0.5, 0.229], ["In", "1b", 0, 0, 0.5]], "relaxed_in": "r²SCAN", "starting_structure": "a calculated one from the Alexandria database"}, "values": {"plasma_frequency_eV": 3.86, "rms_fermi_velocity_1e5_m_per_s": 4.56, "resistivity_times_mean_free_path_1e-16_ohm_m2": 15.9, "lowest_plasma_frequency_eV": 3.0, "highest_plasma_frequency_eV": 4.23, "resistivity_times_mean_free_path_along_best_axis_1e-16_ohm_m2": 13.7, "resistivity_times_mean_free_path_along_worst_axis_1e-16_ohm_m2": 23.2}, "ground_state": {"method": "r²SCAN", "program": "dft", "energy_above_hull_meV_per_atom": 0, "magnetic_order": "none"}, "notes_on_the_results": {"notes": ["The plasma frequency is 4.23 eV in the ab plane and 3.00 along c, with a root mean square of 3.86. On their own k-mesh, these sums have 0.52 states per eV and atom at the Fermi level.", "The resistivity times λ is 13.7 × 10⁻¹⁶ Ω m² in the ab plane and 23.2 along c, with a harmonic mean of 15.9."]}, "run_times": {"this_property": ["r²SCAN single point with band energies, 6 runs (4 atoms, 576 k-points): from 6 s (bands at 105 k-points) to 8 s (bands at 320 k-points) on 4 vCPUs (AMD EPYC), summing to 45 s.", "r²SCAN single point with band energies (4 atoms, 576 k-points, bands at 1,575 k-points): 13 s on 16 vCPUs (AMD EPYC).", "BoltzTraP2, band interpolation and Boltzmann transport, 4 runs (4 atoms, 5 bands): from 5 s (105 irreducible k-points) to 24 s (1,575 irreducible k-points) on 4 vCPUs (Intel Xeon), summing to 41 s.", "Together these used 9.2 vCPU-minutes."]}}